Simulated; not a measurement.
{"material": "amorphous Al₀.₆Si₀.₄O₁.₇ on monolayer MoS₂", "family": "amorphous insulators on monolayer channels", "design": {"channel": "MoS2", "host": "Al", "guest": "Si", "share": 0.4, "nitrogen": 0}, "what": "one periodic stack of amorphous Al₀.₆Si₀.₄O₁.₇ and monolayer MoS₂, with two interfaces", "formula": "Al30Mo12H8O89S24Si20", "method": "A stack is periodic, with one perfect trigonal prismatic sheet of 12 formula units between the two faces of a film of the insulator. The film was melted and quenched alone by the learned potential PET-MAD, with every mass set to 25 u, and four hydrogens on each face, which extra anions balance (two H₂O in an oxide). Restraints kept it within 21 Å, the anions apart, and each hydrogen on an anion near its face. That potential, with D3's dispersion, laid the sheet on the film and set the stack's height. Then r²SCAN+rVV10 relaxed its atoms for up to about eight steps at Γ, and r²SCAN at one other k-point lined up the sheet and the film's middle by the potentials at their atoms. The insulator's edges are medians over 6 cells of the glass alone, which PET-MAD quenched and r²SCAN relaxed. They are from PBE0 with 1/ε∞ of exact exchange, in one snapshot of PET-MAD's zero-point and 300 K vibrations. The sheet is cut from the 2H crystal, as r²SCAN+rVV10 relaxes that. Its edges are the free sheet's in HSE06, each moved as spin–orbit coupling moves r²SCAN's. The code is our DFT code, but for the crystal, the spin–orbit shifts and the glass's ε∞, which are VASP's.", "check_against_measurements": {"summary": "This method failed its check, against 20 barriers for holes by photoemission on MoS₂ and WS₂ of one or more layers. A change of insulator was 1.31 eV off (root mean square), where 0.5 was allowed and predicting no change gives 1.28. The values were 1.0 eV off, and the worst, one each of TiO₂ and ZnO, 2.5 eV. Three changes of channel on silica were 0.95 eV off, against 0.57. Six conduction edges by internal photoemission were from 0.4 eV too low to 1.4 eV too high. These figures are from before hydrogen was tethered to the anions in the melt. The channel's gap, which the barrier for electrons subtracts, is unchecked, as are the density, the permittivity and the bonds.", "properties": {}}, "caveats": ["The barriers rest on the dipoles of the film's faces, which the potential and the assumed amount of hydrogen set, and the standard errors leave that out. The potential feels no long-range field, and nothing keeps a film unpolarised. So a stack's barriers are for the film's middle, between faces whose own can differ by 2 eV. An insulator that is grown on a sheet may meet it quite differently, and its screening of the sheet's gap isn't included.", "A stack has a gap if r²SCAN gives it over 0.3 eV at its one k-point. The others are averaged in, and the mean is unsound if they are the majority.", "By our own rule, a cell is partly crystallised if its cations' strongest Bragg peak is over half a perfect crystal's. Glassy ones have 0.15 to 0.4 of it, and some lie between.", "The hybrid's gaps of these glasses can miss those of real films by about 2 eV either way. Silica's is 9.9 eV against a measured 8.9 (Afanas'ev and Stesmans, 2000).", "The quick quench leaves defects in some films, such as molecules of water, or silicon with under four anions."], "against_photoemission": "This very pair wasn't compared. In the check's Al₂O₃ on monolayer MoS₂, the insulator's conduction edge over the channel's valence edge is 0.31 eV above one group's measured value, and the barrier for holes is 0.61 eV below one group's measured value. In the check's Al₂O₃ on multilayer MoS₂, the barrier for holes is within 0.1 eV of the median of 2 series of measurements (whose values span 0.0 eV). In the check's Al₀.₇₁Hf₀.₂₉O₁.₆₅ on multilayer MoS₂, the barrier for holes is 0.25 eV below one group's measured value. This design may miss by another amount.", "this_stack": {"electron_barrier_ev": 3.317, "hole_barrier_ev": 2.736, "r2scan_gap_at_one_k_point_ev": 1.852}, "mean_of_all_stacks": {"electron_barrier_ev": 2.426, "hole_barrier_ev": 3.625, "percent_with_a_gap": 100.0}, "partly_crystallised": false, "strongest_bragg_peak_of_the_cations": 0.253, "closest_pair_across_without_hydrogen": {"atoms": "S–O", "angstrom": 2.88}, "hydrogens_on_no_anion": 0, "oxygens_with_two_or_more_hydrogens": 1, "silicons_with_under_four_anions": 0, "quench_ps": 14.1, "structure_from_learned_potential": {"lattice_angstrom": [[11.0, 0.0, 0.0], [-5.5, 9.526, 0.0], [0.0, 0.0, 27.191]], "sites_fractional": [["Mo", 0.1582, 0.6684, 0.0517], ["S", 0.825, 0.3353, 0.9949], ["S", 0.8253, 0.3364, 0.1094], ["Mo", 0.325, 0.0031, 0.0515], ["S", 0.9914, 0.6682, 0.9944], ["S", 0.9917, 0.6702, 0.1088], ["Mo", 0.1586, 0.1693, 0.0516], ["S", 0.8246, 0.8364, 0.9937], ["S", 0.8219, 0.8335, 0.107], ["Mo", 0.3239, 0.5012, 0.0517], ["S", 0.992, 0.1699, 0.9946], ["S", 0.9914, 0.1685, 0.1089], ["Mo", 0.492, 0.8365, 0.0517], ["S", 0.1575, 0.5014, 0.9947], ["S", 0.1584, 0.5022, 0.109], ["Mo", 0.4912, 0.3356, 0.0517], ["S", 0.1591, 0.0034, 0.9941], ["S", 0.1587, 0.0027, 0.1083], ["Mo", 0.6573, 0.6677, 0.0506], ["S", 0.3249, 0.3356, 0.9945], ["S", 0.3249, 0.3359, 0.1088], ["Mo", 0.8245, 0.0028, 0.0515], ["S", 0.49, 0.6679, 0.9947], ["S", 0.4924, 0.6693, 0.1083], ["Mo", 0.6582, 0.1701, 0.0522], ["S", 0.3247, 0.8359, 0.9945], ["S", 0.3249, 0.8364, 0.1088], ["Mo", 0.8244, 0.5018, 0.0518], ["S", 0.492, 0.1696, 0.9946], ["S", 0.4907, 0.1693, 0.109], ["Mo", 0.9917, 0.8362, 0.0511], ["S", 0.6579, 0.5008, 0.9942], ["S", 0.6579, 0.5031, 0.1088], ["Mo", 0.9916, 0.3354, 0.052], ["S", 0.6593, 0.0055, 0.9951], ["S", 0.6581, 0.0035, 0.109], ["O", 0.2314, 0.2542, 0.2356], ["O", 0.752, 0.8195, 0.3793], ["Al", 0.0547, 0.9672, 0.6238], ["O", 0.5473, 0.5965, 0.6656], ["Al", 0.319, 0.2237, 0.6408], ["O", 0.4396, 0.6644, 0.8265], ["Al", 0.881, 0.1942, 0.717], ["Al", 0.1764, 0.8753, 0.291], ["O", 0.8965, 0.2097, 0.4443], ["O", 0.0003, 0.8666, 0.4233], ["O", 0.4552, 0.7799, 0.4602], ["O", 0.328, 0.8828, 0.6094], ["Al", 0.3047, 0.9781, 0.5597], ["O", 0.0569, 0.1314, 0.503], ["Si", 0.7163, 0.4555, 0.7703], ["O", 0.0789, 0.6802, 0.6776], ["O", 0.2657, 0.1637, 0.4263], ["Si", 0.9923, 0.5724, 0.2541], ["Si", 0.5893, 0.7673, 0.2474], ["Si", 0.9279, 0.583, 0.8173], ["O", 0.0609, 0.4092, 0.3833], ["O", 0.3213, 0.2866, 0.5185], ["O", 0.4486, 0.09, 0.7077], ["O", 0.8925, 0.5421, 0.755], ["O", 0.6638, 0.9333, 0.8142], ["O", 0.0143, 0.2504, 0.2938], ["O", 0.7049, 0.8985, 0.2137], ["Si", 0.5179, 0.8206, 0.8447], ["Al", 0.3105, 0.8081, 0.7697], ["Al", 0.2166, 0.6914, 0.6308], ["Al", 0.1243, 0.7974, 0.4014], ["O", 0.1339, 0.5948, 0.2278], ["O", 0.6935, 0.3199, 0.6781], ["O", 0.5255, 0.8737, 0.3751], ["Si", 0.2817, 0.6652, 0.263], ["O", 0.8069, 0.9125, 0.4679], ["Si", 0.0534, 0.3631, 0.4388], ["O", 0.9664, 0.4788, 0.3063], ["O", 0.3962, 0.5411, 0.7368], ["O", 0.7378, 0.3503, 0.5757], ["Al", 0.7237, 0.7628, 0.6607], ["Al", 0.0868, 0.3391, 0.6311], ["O", 0.9144, 0.9776, 0.28], ["O", 0.7581, 0.5157, 0.8267], ["O", 0.2344, 0.0867, 0.5861], ["O", 0.9653, 0.9009, 0.1965], ["O", 0.7388, 0.6452, 0.4462], ["Al", 0.474, 0.7027, 0.6997], ["O", 0.3993, 0.3164, 0.6975], ["Al", 0.4634, 0.28, 0.5445], ["O", 0.9136, 0.9626, 0.8458], ["Si", 0.9374, 0.0996, 0.3205], ["Al", 0.887, 0.082, 0.491], ["O", 0.3152, 0.5829, 0.5299], ["Si", 0.8278, 0.8133, 0.4307], ["Al", 0.7375, 0.2226, 0.4322], ["O", 0.1331, 0.4936, 0.6642], ["O", 0.5798, 0.0627, 0.4385], ["O", 0.6387, 0.2861, 0.7691], ["O", 0.6588, 0.8044, 0.7162], ["O", 0.4784, 0.1257, 0.5406], ["Al", 0.8086, 0.054, 0.6041], ["Al", 0.1376, 0.4981, 0.5351], ["Al", 0.055, 0.7214, 0.5453], ["O", 0.1862, 0.0565, 0.674], ["O", 0.976, 0.0541, 0.596], ["O", 0.6904, 0.8761, 0.6243], ["O", 0.4277, 0.6988, 0.2306], ["O", 0.2051, 0.6245, 0.7626], ["O", 0.8601, 0.0516, 0.7568], ["O", 0.7708, 0.5778, 0.638], ["O", 0.3931, 0.7314, 0.6499], ["O", 0.6911, 0.1086, 0.7227], ["Al", 0.3009, 0.54, 0.79], ["O", 0.991, 0.4938, 0.8394], ["Si", 0.7699, 0.4342, 0.5222], ["O", 0.0323, 0.0998, 0.3643], ["O", 0.9095, 0.8382, 0.6686], ["Si", 0.4597, 0.9007, 0.4251], ["O", 0.1897, 0.9887, 0.2441], ["Al", 0.2734, 0.0149, 0.7155], ["O", 0.2506, 0.5415, 0.3005], ["O", 0.2882, 0.8042, 0.2846], ["O", 0.0721, 0.3388, 0.5668], ["O", 0.0129, 0.7509, 0.8257], ["O", 0.4616, 0.4327, 0.444], ["Al", 0.0104, 0.3569, 0.8149], ["Al", 0.088, 0.4145, 0.3223], ["O", 0.1902, 0.8621, 0.5166], ["O", 0.163, 0.9264, 0.3516], ["O", 0.4647, 0.837, 0.7417], ["O", 0.4898, 0.3187, 0.6082], ["O", 0.9198, 0.2012, 0.6552], ["O", 0.8875, 0.1916, 0.8384], ["O", 0.1795, 0.3901, 0.8163], ["Al", 0.127, 0.0363, 0.3925], ["O", 0.3992, 0.875, 0.8308], ["O", 0.5651, 0.6508, 0.5096], ["O", 0.7775, 0.0488, 0.3394], ["O", 0.7923, 0.1054, 0.5405], ["O", 0.7708, 0.541, 0.3287], ["O", 0.7848, 0.3554, 0.3882], ["Si", 0.6647, 0.8855, 0.3535], ["Si", 0.5925, 0.5495, 0.4755], ["Al", 0.059, 0.5323, 0.7171], ["O", 0.5992, 0.7912, 0.3042], ["O", 0.9748, 0.3555, 0.7474], ["Si", 0.609, 0.1994, 0.7168], ["O", 0.0058, 0.7227, 0.2751], ["O", 0.1955, 0.3575, 0.4477], ["Al", 0.9429, 0.7017, 0.6502], ["Al", 0.5073, 0.886, 0.6101], ["O", 0.5111, 0.8449, 0.5496], ["Al", 0.8043, 0.6179, 0.2719], ["Al", 0.6606, 0.157, 0.5514], ["O", 0.2146, 0.2904, 0.6215], ["O", 0.896, 0.589, 0.5204], ["Al", 0.6547, 0.9404, 0.7459], ["Al", 0.6701, 0.3989, 0.6272], ["O", 0.7358, 0.2951, 0.4912], ["O", 0.9993, 0.6292, 0.386], ["Si", 0.49, 0.478, 0.7094], ["O", 0.7245, 0.712, 0.2458], ["Si", 0.8736, 0.4984, 0.3579], ["O", 0.2184, 0.8941, 0.7611], ["O", 0.557, 0.8542, 0.9012], ["O", 0.2991, 0.8631, 0.4174], ["O", 0.0296, 0.8035, 0.5979], ["Al", 0.1343, 0.1984, 0.559], ["Si", 0.4584, 0.7156, 0.5129], ["O", 0.1146, 0.6151, 0.576], ["Si", 0.847, 0.0428, 0.8173], ["O", 0.8417, 0.5175, 0.2289], ["O", 0.6381, 0.0711, 0.6107], ["O", 0.0494, 0.467, 0.4794], ["O", 0.6185, 0.4398, 0.515], ["Si", 0.3013, 0.3008, 0.4578], ["Si", 0.8449, 0.8895, 0.2313], ["O", 0.6256, 0.513, 0.7437], ["H", 0.0625, 0.9391, 0.2149], ["H", 0.226, 0.2756, 0.2017], ["H", 0.222, 0.089, 0.2456], ["H", 0.156, 0.2597, 0.2524], ["H", 0.0812, 0.8097, 0.8001], ["H", 0.9192, 0.8833, 0.8338], ["H", 0.5235, 0.7791, 0.9254], ["H", 0.3606, 0.8998, 0.8584]]}, "structure_after_r2scan": {"lattice_angstrom": [[11.0, 0.0, 0.0], [-5.5, 9.526, 0.0], [0.0, 0.0, 27.191]], "sites_fractional": [["Mo", 0.1372, 0.6764, 0.0511], ["S", 0.8039, 0.3434, 0.994], ["S", 0.8046, 0.3444, 0.1091], ["Mo", 0.3041, 0.0102, 0.0508], ["S", 0.9707, 0.676, 0.9935], ["S", 0.971, 0.6777, 0.1086], ["Mo", 0.1368, 0.176, 0.0509], ["S", 0.8038, 0.8437, 0.9929], ["S", 0.8025, 0.8416, 0.107], ["Mo", 0.3023, 0.509, 0.0512], ["S", 0.97, 0.1766, 0.9936], ["S", 0.9702, 0.1756, 0.1087], ["Mo", 0.4708, 0.8444, 0.0514], ["S", 0.1361, 0.5092, 0.9937], ["S", 0.1369, 0.5097, 0.1087], ["Mo", 0.4704, 0.3434, 0.0512], ["S", 0.1376, 0.0101, 0.9932], ["S", 0.1376, 0.0097, 0.1078], ["Mo", 0.6372, 0.6759, 0.0503], ["S", 0.3035, 0.3429, 0.9937], ["S", 0.303, 0.3427, 0.1085], ["Mo", 0.8033, 0.0099, 0.051], ["S", 0.4689, 0.6757, 0.9944], ["S", 0.471, 0.6764, 0.1082], ["Mo", 0.6374, 0.1778, 0.0518], ["S", 0.3042, 0.8432, 0.9936], ["S", 0.3037, 0.8436, 0.1087], ["Mo", 0.8043, 0.5103, 0.0513], ["S", 0.4713, 0.1773, 0.9938], ["S", 0.4695, 0.1766, 0.1089], ["Mo", 0.9706, 0.8433, 0.0505], ["S", 0.6375, 0.5088, 0.9935], ["S", 0.6374, 0.5105, 0.1085], ["Mo", 0.9702, 0.343, 0.0513], ["S", 0.6376, 0.013, 0.9945], ["S", 0.6374, 0.0106, 0.109], ["O", 0.2341, 0.2528, 0.2354], ["O", 0.7568, 0.8156, 0.3773], ["Al", 0.06, 0.9643, 0.6238], ["O", 0.5561, 0.597, 0.6659], ["Al", 0.3249, 0.2214, 0.6406], ["O", 0.4472, 0.6658, 0.8258], ["Al", 0.8876, 0.1948, 0.717], ["Al", 0.1787, 0.8732, 0.2902], ["O", 0.9014, 0.2071, 0.4449], ["O", 0.004, 0.8653, 0.4224], ["O", 0.452, 0.7761, 0.4627], ["O", 0.3343, 0.8821, 0.6102], ["Al", 0.3108, 0.9764, 0.5603], ["O", 0.06, 0.126, 0.5036], ["Si", 0.7194, 0.4508, 0.7706], ["O", 0.0869, 0.6796, 0.6783], ["O", 0.2693, 0.1615, 0.4256], ["Si", 0.9931, 0.5702, 0.2551], ["Si", 0.5895, 0.7647, 0.2475], ["Si", 0.9309, 0.5804, 0.8168], ["O", 0.0646, 0.4052, 0.3837], ["O", 0.326, 0.2829, 0.5182], ["O", 0.4535, 0.0856, 0.7068], ["O", 0.8948, 0.5377, 0.7549], ["O", 0.6734, 0.9336, 0.8142], ["O", 0.0144, 0.2495, 0.2931], ["O", 0.7039, 0.8923, 0.2124], ["Si", 0.5293, 0.8206, 0.8454], ["Al", 0.3208, 0.8069, 0.7704], ["Al", 0.2239, 0.6895, 0.6312], ["Al", 0.1282, 0.7961, 0.4007], ["O", 0.1334, 0.5902, 0.2285], ["O", 0.6983, 0.3162, 0.6781], ["O", 0.5316, 0.8691, 0.378], ["Si", 0.2824, 0.6613, 0.2632], ["O", 0.8091, 0.9101, 0.4662], ["Si", 0.0577, 0.3603, 0.4393], ["O", 0.9689, 0.4778, 0.3075], ["O", 0.4023, 0.5389, 0.7366], ["O", 0.7434, 0.3486, 0.5755], ["Al", 0.732, 0.7649, 0.6625], ["Al", 0.0935, 0.338, 0.6309], ["O", 0.913, 0.9769, 0.279], ["O", 0.7614, 0.5096, 0.8271], ["O", 0.2396, 0.0844, 0.5862], ["O", 0.9607, 0.89, 0.1962], ["O", 0.7435, 0.6426, 0.4452], ["Al", 0.4823, 0.702, 0.7001], ["O", 0.4063, 0.3153, 0.6967], ["Al", 0.4687, 0.278, 0.5441], ["O", 0.9236, 0.9637, 0.8449], ["Si", 0.9399, 0.0988, 0.3199], ["Al", 0.8908, 0.0779, 0.4909], ["O", 0.3207, 0.5756, 0.5314], ["Si", 0.8316, 0.8109, 0.4293], ["Al", 0.7417, 0.219, 0.4324], ["O", 0.1416, 0.4928, 0.6641], ["O", 0.5836, 0.0597, 0.4401], ["O", 0.6404, 0.281, 0.7691], ["O", 0.667, 0.8003, 0.7187], ["O", 0.4838, 0.1237, 0.5408], ["Al", 0.8145, 0.0541, 0.6046], ["Al", 0.1431, 0.4949, 0.5354], ["Al", 0.0615, 0.7191, 0.5455], ["O", 0.1922, 0.0533, 0.6741], ["O", 0.9806, 0.0512, 0.5967], ["O", 0.6972, 0.8796, 0.6277], ["O", 0.4275, 0.6921, 0.2309], ["O", 0.214, 0.6238, 0.7627], ["O", 0.8689, 0.0522, 0.7563], ["O", 0.7783, 0.573, 0.6391], ["O", 0.3997, 0.7305, 0.6508], ["O", 0.6977, 0.1074, 0.7234], ["Al", 0.3086, 0.5384, 0.7901], ["O", 0.9984, 0.4948, 0.8389], ["Si", 0.7756, 0.4324, 0.522], ["O", 0.0381, 0.0986, 0.3625], ["O", 0.9165, 0.8359, 0.6691], ["Si", 0.4623, 0.8976, 0.4265], ["O", 0.1886, 0.9837, 0.2429], ["Al", 0.2776, 0.0048, 0.7138], ["O", 0.2523, 0.5387, 0.301], ["O", 0.2901, 0.8017, 0.2838], ["O", 0.0762, 0.3351, 0.5669], ["O", 0.0111, 0.7488, 0.8243], ["O", 0.4662, 0.43, 0.4438], ["Al", 0.0181, 0.3574, 0.8152], ["Al", 0.0899, 0.4121, 0.3226], ["O", 0.1977, 0.8596, 0.5172], ["O", 0.1669, 0.9243, 0.351], ["O", 0.4737, 0.837, 0.7414], ["O", 0.4957, 0.3171, 0.6078], ["O", 0.9251, 0.2015, 0.6551], ["O", 0.8952, 0.1915, 0.8379], ["O", 0.1869, 0.3894, 0.8167], ["Al", 0.1309, 0.0348, 0.3914], ["O", 0.4092, 0.8729, 0.8321], ["O", 0.571, 0.6488, 0.5088], ["O", 0.7823, 0.0494, 0.3412], ["O", 0.7966, 0.1017, 0.5406], ["O", 0.7732, 0.5395, 0.3302], ["O", 0.7883, 0.3521, 0.3888], ["Si", 0.6695, 0.8852, 0.3538], ["Si", 0.5981, 0.547, 0.4749], ["Al", 0.0694, 0.5318, 0.717], ["O", 0.6, 0.7987, 0.3035], ["O", 0.9829, 0.3558, 0.7474], ["Si", 0.6135, 0.1957, 0.7167], ["O", 0.0067, 0.7207, 0.2759], ["O", 0.2001, 0.3552, 0.4485], ["Al", 0.949, 0.6987, 0.6508], ["Al", 0.5137, 0.8859, 0.6114], ["O", 0.5175, 0.8374, 0.552], ["Al", 0.8045, 0.6148, 0.2732], ["Al", 0.6665, 0.1557, 0.5512], ["O", 0.2197, 0.2875, 0.6217], ["O", 0.9018, 0.5873, 0.5206], ["Al", 0.6631, 0.9393, 0.7459], ["Al", 0.6756, 0.3958, 0.6272], ["O", 0.7412, 0.2925, 0.4914], ["O", 0.0023, 0.6266, 0.3872], ["Si", 0.4964, 0.4767, 0.709], ["O", 0.7229, 0.7086, 0.248], ["Si", 0.8763, 0.4965, 0.3589], ["O", 0.2279, 0.8919, 0.7619], ["O", 0.5773, 0.852, 0.9011], ["O", 0.3026, 0.8612, 0.417], ["O", 0.0355, 0.8007, 0.5983], ["Al", 0.1383, 0.1944, 0.5592], ["Si", 0.4623, 0.7106, 0.5142], ["O", 0.1213, 0.6131, 0.5764], ["Si", 0.8565, 0.043, 0.8169], ["O", 0.8418, 0.5146, 0.2303], ["O", 0.643, 0.071, 0.6106], ["O", 0.0545, 0.4648, 0.48], ["O", 0.6241, 0.4377, 0.5145], ["Si", 0.3058, 0.2979, 0.4577], ["Si", 0.8434, 0.8845, 0.2312], ["O", 0.6292, 0.5095, 0.7445], ["H", 0.0588, 0.9305, 0.2136], ["H", 0.2446, 0.292, 0.203], ["H", 0.2227, 0.0842, 0.2435], ["H", 0.1585, 0.2602, 0.2513], ["H", 0.0865, 0.8076, 0.801], ["H", 0.9277, 0.8818, 0.8344], ["H", 0.5289, 0.7802, 0.9262], ["H", 0.4016, 0.9411, 0.8522]]}, "definitions": "The barrier for holes is the channel's valence edge less the insulator's, and that for electrons is the insulator's conduction edge less the channel's. By our own rule, the glass's valence edge passes over one filled level for every 20 anions, which in oxides usually puts it 0.2 to 0.7 eV under the highest, and with nitrogen can put it further. Its conduction edge passes over up to as many empty levels that are spread over fewer than ten atoms.", "run_times": ["r²SCAN and HSE06 on the channel in our DFT code, 2 runs (3 to 12 atoms): 8 to 30 s each on 16 vCPUs (AMD EPYC, Intel Xeon).", "melt, quench and vibrations of the glass with PET-MAD, 6 runs (116 atoms): 2,317 to 2,415 s each on 4 vCPUs (AMD EPYC).", "r²SCAN relaxation of the glass in our DFT code, 6 runs (116 atoms): 118 to 211 s each on 16 vCPUs (AMD EPYC, Intel Xeon).", "levels of the glass in our DFT code, once with HSE06 and twice with dielectric-dependent PBE0, 6 runs (116 atoms): 167 to 314 s each on 16 vCPUs (AMD EPYC, Intel Xeon).", "melt and quench of the film with PET-MAD, 16 runs (147 atoms): 955 to 2,383 s each on 4 vCPUs (AMD EPYC, Intel Xeon).", "relaxation of the sheet on the film with PET-MAD and D3, 16 runs (183 atoms): 192 to 834 s each on 4 vCPUs (AMD EPYC, Intel Xeon).", "r²SCAN+rVV10 relaxation of the stack in our DFT code, 16 runs (183 atoms): 45 to 253 s each on 16 vCPUs (AMD EPYC, Intel Xeon)."]}